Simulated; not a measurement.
{"material": "amorphous W₅₁Hf₃₉Ni₁₀", "nominal_atomic_percent": {"Hf": 39.0, "Ni": 10.0, "W": 51.0}, "how_its_cells_were_made": "The learned potential PET-MAD-S 1.6 cooled 6 melts of about 100 atoms (starting temperature 2700 to 3200 K) at 21 to 25 K/ps, with its pressure corrected to DFT's, to 45% of their starting temperature, and then to 300 K in a few ps. VASP, in r²SCAN at one k-point, without spin, then relaxed each glass's atoms and volume at 0 K. So fast a quench leaves more disorder than a real glass has, and the composition may really crystallise or unmix.", "cell": "Number 6 of 6. One cell's values scatter about the glass's.", "atoms_in_the_cell": {"Hf": 39, "Ni": 10, "W": 51}, "structure": {"method": "A learned potential's quench, relaxed in r²SCAN by VASP.", "cubic_cell_side_angstrom": 12.137, "positions_angstrom": {"Hf": [[3.57, 2.72, 10.29], [5.25, 11.11, 4.71], [8.41, 6.59, 3.04], [2.57, 10.55, 3.47], [0.35, 9.26, 8.12], [8.0, 0.38, 8.66], [6.73, 6.44, 5.63], [9.82, 9.05, 4.51], [4.52, 2.18, 7.08], [0.51, 1.25, 10.93], [6.57, 1.69, 3.97], [5.19, 10.83, 7.64], [7.31, 1.33, 1.15], [8.1, 11.28, 11.53], [9.03, 1.77, 5.96], [9.14, 4.67, 6.72], [3.41, 10.34, 0.14], [8.32, 6.96, 8.6], [10.6, 2.13, 8.85], [4.15, 8.34, 5.59], [5.36, 7.8, 8.72], [2.57, 1.0, 0.95], [2.56, 0.0, 6.21], [11.93, 2.66, 1.29], [1.72, 5.54, 5.17], [3.59, 5.91, 1.67], [2.03, 6.96, 7.97], [1.55, 8.46, 1.47], [7.92, 10.94, 5.88], [11.45, 3.3, 4.25], [0.79, 0.76, 3.53], [8.1, 4.21, 0.75], [6.71, 2.53, 10.7], [11.1, 7.49, 10.08], [0.94, 4.5, 9.93], [10.49, 11.09, 9.97], [12.06, 4.22, 7.06], [4.34, 4.16, 4.55], [0.68, 8.2, 4.7]], "Ni": [[6.53, 0.86, 6.53], [5.46, 0.92, 9.1], [8.9, 7.26, 5.88], [5.3, 6.73, 3.62], [2.34, 9.71, 6.58], [7.65, 2.75, 8.14], [6.79, 8.81, 6.6], [2.81, 7.36, 3.59], [0.88, 11.26, 1.11], [10.71, 5.2, 8.95]], "W": [[5.1, 0.37, 11.74], [11.04, 7.62, 2.28], [4.49, 5.81, 6.91], [10.45, 11.98, 1.06], [0.16, 10.79, 5.5], [8.86, 9.08, 1.56], [5.74, 4.51, 8.74], [11.02, 9.41, 0.1], [6.69, 3.73, 6.02], [6.22, 4.56, 2.7], [6.43, 7.05, 1.24], [2.08, 3.89, 0.33], [1.93, 7.84, 10.77], [10.27, 0.02, 4.24], [6.29, 10.0, 0.91], [5.58, 10.26, 10.33], [0.24, 6.18, 0.14], [11.62, 10.26, 2.83], [9.32, 6.77, 0.14], [4.65, 7.86, 11.64], [9.79, 9.05, 7.51], [8.68, 4.27, 9.8], [8.53, 3.91, 3.95], [8.06, 11.25, 2.91], [1.59, 2.03, 8.26], [3.15, 12.11, 9.77], [0.64, 11.85, 8.45], [10.35, 11.52, 7.16], [9.52, 1.87, 2.62], [5.09, 11.91, 2.2], [6.9, 8.96, 3.72], [3.69, 5.72, 10.06], [10.46, 4.92, 2.01], [4.64, 2.75, 1.66], [5.1, 4.57, 11.98], [3.08, 9.65, 9.21], [9.59, 1.7, 11.52], [0.95, 10.34, 10.92], [4.56, 8.8, 2.39], [11.96, 1.3, 6.28], [1.97, 2.7, 5.52], [7.81, 9.78, 8.88], [10.81, 6.04, 4.61], [6.8, 5.93, 10.7], [2.1, 3.38, 2.87], [2.8, 4.26, 7.77], [10.69, 4.13, 11.46], [7.57, 8.45, 11.11], [3.63, 1.29, 3.82], [11.23, 6.93, 7.05], [0.75, 5.65, 2.6]]}}, "density": {"method": "The volume that VASP's r²SCAN gave after the learned potential's quench.", "known_error": "Against 31 measured amorphous metals it was 3% high on average, and its root-mean-square error in a change was 9%.", "g_per_cm3": 15.7}, "resistivity": {"method": "Calculated by the Kubo–Greenwood formula, in r²SCAN without spin, by our plane-wave PAW DFT code, at 500 eV on a shifted 3×3×3 mesh. The formula's delta function is broadened to a half-width of 0.1 eV at 1/e of its height. The conductivity is averaged over the axes. The structure is VASP's relaxed one, with no thermal motion, so the temperature enters only by the Fermi function. Spin–orbit coupling, localisation beyond the cell, and a real sample's impurities, voids and surfaces are left out.", "known_error": "It narrowly missed our bar on 93 measured amorphous metals with under 40% of Mn, Fe and Co. It was about 10% low on average, and the root-mean-square error of the logarithm was 26% (32% among films), against 53% for one constant. By a split made afterwards, the 71 that are based on transition metals give 21% against 28%, with 83% of clearly different pairs in the right order, where our bar is 85%. All ten that measure over 300 µΩ cm came out at 0.4 to 0.7 of that. Only one of the 93 held nitrogen, and none was a boride or phosphide of an early transition metal.", "at_300_k_microohm_cm": 155.0, "at_other_broadenings_microohm_cm": {"0.05 eV": 159.0, "0.2 eV": 153.0, "0.4 eV": 150.0}, "notes_on_the_results": {"cautions": ["Among the checked alloys that were calculated at 100 to 200 µΩ cm, one constant did as well as this method (22%), so a small difference from another such alloy may not be real."]}}, "density_of_states": {"method": "Our sums over the same levels, in r²SCAN without spin, by our plane-wave PAW DFT code, each broadened by exp(−x²/s²) with s = 0.15 eV, and counting both spins.", "known_error": "It wasn't checked against measurements. A measured Sommerfeld coefficient is larger than the bare one, by the electrons' coupling to vibrations and spins.", "at_the_fermi_level_per_ev_and_atom": 0.8}, "run_times": ["r²SCAN ground state and Kubo–Greenwood sums in our DFT code (100 atoms): 537 s on 16 vCPUs (AMD EPYC)."]}